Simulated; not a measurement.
{"formula": "RbInS2", "space_group": "C2/c", "property": "relaxed structure and ground state", "method": {"name": "rev-vdW-DF2", "program": "VASP 6.6.1", "in_general": "The crystal is relaxed with density functional theory in VASP, a plane-wave PAW code, using rev-vdW-DF2, a nonlocal van der Waals functional, with spin. DFT starts from a learned potential's guess (PET-MAD or PET-OMat) where that lies near the starting structure, and from the starting structure too where the guess goes far. A few collinear magnetic orders are tried wherever a moment survives, and the relaxation keeps the starting symmetry unless such an order lowers it. All this is at 0 K, for perfectly ordered crystals, without zero-point energy, spin–orbit coupling or a Hubbard U. VASP gives the energies, forces and stresses, and our own optimiser moves the atoms and the cell, with the stress corrected for the finite cutoff."}, "values": {"volume_Å3_per_atom": 29.74, "density_g_per_cm3": 3.69, "formation_energy_eV_per_atom": -1.01, "band_gap_eV": 2.06, "least_direct_gap_eV": 2.06, "magnetic_order": "none"}, "structure": {"cell": {"a": 11.121, "b": 11.121, "c": 15.642, "beta": 100.27}, "sites": [["Rb", "8f", 0.0348, 0.1874, 0.3878], ["Rb", "8f", 0.216, 0.4381, 0.1143], ["In", "8f", 0.1016, 0.1882, 0.6591], ["In", "8f", 0.147, 0.4368, 0.841], ["S", "4e", 0, 0.4268, 0.25], ["S", "4e", 0, 0.9482, 0.25], ["S", "8f", 0.0472, 0.3129, 0.9401], ["S", "8f", 0.2027, 0.0625, 0.5611], ["S", "8f", 0.2392, 0.1877, 0.2497]], "relaxed_in": "rev-vdW-DF2", "starting_structure": "a measured one from the Crystallography Open Database", "before_relaxation": {"space_group": "C2/c", "cell": {"a": 11.065, "b": 11.064, "c": 15.58, "beta": 100.24}, "sites": [["Rb", "8f", 0.0349, 0.1875, 0.3878], ["Rb", "8f", 0.2155, 0.4381, 0.1122], ["In", "8f", 0.1018, 0.1883, 0.6598], ["In", "8f", 0.1467, 0.4367, 0.8404], ["S", "4e", 0, 0.4285, 0.25], ["S", "4e", 0, 0.9464, 0.25], ["S", "8f", 0.0467, 0.3128, 0.938], ["S", "8f", 0.2034, 0.0625, 0.5638], ["S", "8f", 0.2412, 0.1878, 0.2498]]}}, "measured": ["Measured at an unlisted temperature: a = 11.065 Å, b = 11.064 Å, c = 15.580 Å and β = 100.24° (Huang et al., Journal of Solid State Chemistry 178, 2128, 2005; COD 1535651). The relaxed volume is 1.4% larger. In the measured cell, the relaxed fractional coordinates put every atom within 0.05 Å of its measured place."], "notes_on_the_results": {"notes": ["Relaxed RbInS₂: space group C2/c, 32 atoms in the primitive cell, 29.74 Å³ per atom, 3.69 g/cm³", "Neighbours: Rb1 has 8 S (6 at 3.30 to 3.40 and 2 at 4.01 Å) and 2 Rb at 3.92 and 3.94 Å. Rb2 has 8 S (6 at 3.33 to 3.48 and 2 at 4.01 to 4.03 Å), 2 Rb at 3.92 and 3.94 Å and 2 In at 4.01 Å. In1 and In2 have 4 S at 2.48 to 2.49 Å [InS₄ tetrahedron, angles 105 to 112°]. S1, S2 and S5 have 2 In at 2.48 Å (105° apart) and 4 Rb at 3.40 to 3.48 Å. S3 and S4 have 2 In at 2.48 to 2.49 Å (104 to 105° apart) and 4 Rb (2 at 3.30 to 3.34 and 2 at 4.01 to 4.03 Å). The shortest In–In distance is 3.91 Å.", "Formation energy: −1.010 eV per atom, from bcc Rb (space group Im-3m), tetragonal In (space group I4/mmm) and orthorhombic S₈ (space group Fddd).", "Magnetism: no moments survive from a start with parallel spins.", "Band gap (rev-vdW-DF2): 2.06 eV, direct, at Γ. The valence bands are as high at a point near k = (0.12, 0.13, −0.04), to within 0.01 eV. Here k is in the reciprocal axes of the conventional cell."]}, "run_times": {"this_calculation": ["The learned potential PET-MAD, first guess at the structure, which DFT may not use (32 atoms): 13 s on 4 vCPUs (AMD EPYC).", "VASP, rev-vdW-DF2 single point, 2 runs (32 atoms): 8.7 min (9 k-points, spin-polarised, light settings) and 10 min (24 k-points) on 32 vCPUs.", "The learned potential PET-OMat, finite-difference Hessian to precondition DFT's relaxation (32 atoms): 11 s on 4 vCPUs (Intel Xeon).", "VASP, rev-vdW-DF2 relaxation (32 atoms, 9 k-points, 3 steps): 61 min on 32 vCPUs (Intel Xeon).", "VASP, rev-vdW-DF2 single point with band energies (32 atoms, 12 k-points, bands at 78 k-points): 89 min on 32 vCPUs (AMD EPYC).", "Together these used 90 vCPU-hours."]}}